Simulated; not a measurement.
{"formula": "BaTa2O6", "space_group": "Pmma", "property": "surface energy and band edges", "of": {"face": "(0 0 1)", "termination": "2 O, with Ta2O2 at 0.71 Å beneath it as cut"}, "method": {"name": "r²SCAN on a slab, with HSE06 for the band edges that are marked so", "program": "dft", "known_error": "In our tests on ten faces, ionisation energies were on average 0.4 eV off in HSE06 and 0.8 in r²SCAN, and up to 1.1 and 1.7 too low (MgO), and seven faces' affinities 0.3 and 0.4 eV off on average, and up to 0.9 and 1.2; the surface energy is untested."}, "notes": ["The band edges are the crystal's own, and leave out the face's states in the gap.", "The cut breaks 9.7 Ta–O (2.00 Å) bonds per nm², for the two new faces together.", "The slab is bare and stoichiometric. A learned potential (PET-OMat) chose its cut and starting positions, from which r²SCAN relaxed it, with its middle held. A reconstruction may have been missed.", "The values leave out spin–orbit coupling.", "The remaining notes are on the crystal's structure and ground state.", "In a wide-gap oxide of Ti, V, Nb, Ta, Mo or W, the gap in r²SCAN is typically 0 to 15% below the measured edge of absorption, by our tests."], "caution": "Some of these results are doubtful; see the notes after them.", "structure": {"cell": {"a": 10.467, "b": 3.922, "c": 6.194}, "sites": [["Ba", "2e", 0.25, 0, 0.1848], ["Ta", "4j", 0.0759, 0.5, 0.7151], ["O", "2b", 0, 0.5, 0], ["O", "2f", 0.25, 0.5, 0.8377], ["O", "4i", 0.0815, 0, 0.7205], ["O", "4j", 0.1083, 0.5, 0.3975]], "relaxed_in": "r²SCAN", "starting_structure": "a calculated one from the Open Quantum Materials Database", "slab": {"atoms": 54, "thickness_A": 18.6, "surface_cell": {"a": 3.92, "b": 10.47, "gamma": 90.0}}}, "values": {"surface_energy_J_per_m2": 1.09, "ionisation_energy_eV": 6.69, "electron_affinity_eV": 3.62, "ionisation_energy_hse06_eV": 7.41, "electron_affinity_hse06_eV": 3.35, "gap_at_face_eV": 2.53, "filled_surface_states_above_valence_top_eV": 0.54, "tensile_surface_stress_averaged_over_directions_N_per_m": 2.4, "outer_atoms_move_out_from_slab_middle_A": {"O": 0.18}}, "ground_state": {"method": "r²SCAN", "program": "dft", "energy_above_hull_meV_per_atom": 24, "magnetic_order": "none"}, "notes_on_the_results": {"notes": ["Relaxing moves O atoms by up to 1.2 Å, so the values are of a face that has rearranged, and may no longer end as it was cut.", "Another cut of this face gives 0.95 J/m².", "The remaining notes are on the crystal's structure and ground state.", "The crystal lies 24 meV per atom above another structure of this formula, one built by analogy with a form of BaNb₂O₆, in space group Pbam."]}, "run_times": {"this_property": ["The learned potential PET-OMat, first guess at the structure, which DFT may not use (18 atoms): 9 s on 4 vCPUs (Intel Xeon).", "The learned potential PET-OMat, screening and relaxations of candidate slabs, 3 runs (at most 128 atoms): from 3.6 min (1 face) to 13 min (12 faces) on 16 vCPUs, summing to 21 min.", "r²SCAN relaxation in a fixed cell, 8 runs (cell with vacuum): from 24 s (36 atoms, 10 k-points, 7 steps) to 1.9 min (180 atoms, 3 k-points, 9 steps) on 16 vCPUs (AMD EPYC), summing to 6.9 min.", "r²SCAN single point, 12 runs: from 18 s (72 atoms, 4 k-points, cell with vacuum) to 4.1 min (90 atoms, 56 k-points, cell with vacuum) on 16 vCPUs, summing to 12 min.", "r²SCAN single point, 8 runs: from 16 s (18 atoms, 48 k-points) to 60 s (36 atoms, 12 k-points, cell with vacuum) on 4 vCPUs, summing to 3.7 min.", "r²SCAN single point with band energies, 4 runs (cell with vacuum): from 36 s (54 atoms, 12 k-points, bands at 21 k-points) to 3.2 min (180 atoms, 6 k-points, bands at 14 k-points) on 16 vCPUs (AMD EPYC), summing to 6.1 min.", "r²SCAN single point with band energies, 2 runs (18 atoms, 30 k-points, bands at 1 k-point): 8 s each on 4 vCPUs (AMD EPYC).", "HSE06 single point with band energies (18 atoms, 30 k-points, bands at 4 k-points): 19 s on 16 vCPUs (AMD EPYC).", "HSE06 single point, 4 runs (cell with vacuum): from 27 s (36 atoms, 4 k-points) to 2.0 min (108 atoms, 2 k-points) on 16 vCPUs (AMD EPYC), summing to 5.5 min.", "Together these used 14 vCPU-hours.", "These runs were for 5 cuts of its faces together."]}}